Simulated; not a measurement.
{"formula": "WPd6Zn", "space_group": "P4/mmm", "property": "optical response and colour of a metal", "method": {"name": "r²SCAN", "program": "dft", "known_error": "In our tests on 21 metals, its reflectance near 633 nm missed the measured one by 4 percentage points in the median, but by 19 to 28 in copper, TiN and AuAl₂, and in an earlier test by 38 in VN."}, "notes": ["The spectrum is that of independent particles, without local fields or spin–orbit coupling. The free electrons' damping isn't calculated, but taken as 0.1 eV. The transitions between bands are smeared by 0.1 eV, and their lifetimes, which would smooth peaks and dips, are left out.", "A reflectance is a flat surface's at normal incidence, and the colour is that of its mirror reflection in daylight. They and ε are means over polarisations. The film is free-standing and has that mean ε, and the sunlight is AM1.5G. The sphere is far smaller than the wavelength, and a value for a range is a mean over photon energy.", "The lowest plasmon is taken as the first energy at which ε₁ rises through zero with an ε₂ under 2, or under 5 if that zero is sharp. The strongest peak of energy loss can lie far higher. Over 8 eV ε₁ often grazes zero, so the plasmon can be many eV wide, and another zero could have counted. Its energy hasn't been tested against measurement."], "values": {"unscreened_plasma_energy_of_free_electrons_eV": 2.55, "least_unscreened_plasma_energy_over_polarisations_eV": 1.84, "polarisation_of_plasmon_and_onset": "across c", "lowest_plasmon_eV": 21.78, "interband_onset_eV": null, "reflectance_percent": {"450 nm": 66, "550 nm": 64, "633 nm": 62, "650 nm": 62}, "permittivity_at_633_nm": {"ε1": 5.8, "ε2": 40}, "interband_ε2": {"0.5 eV": 32, "0.75 eV": 51, "1 eV": 68, "1.25 eV": 51, "1.5 eV": 37, "2 eV": 40, "3 eV": 21, "5 eV": 7.0}, "colour_CIELAB": {"L*": 84, "a*": -1, "b*": -1, "C*": 2}, "sunlight_absorbed_by_an_opaque_piece_percent": 36, "daylight_through_a_10_nm_film_percent": 10, "width_of_hyperbolic_range_eV": 0.0, "absorption_of_a_small_sphere_in_water_um2_per_um3": {"400 to 700 nm": 8.6, "700 to 1350 nm": 2.8}, "mean_interband_ε2_from_800_to_2500_nm": 51}, "structure": {"cell": {"a": 3.888, "c": 7.774}, "sites": [["W", "1a", 0, 0, 0], ["Pd", "1c", 0.5, 0.5, 0], ["Pd", "1d", 0.5, 0.5, 0.5], ["Pd", "4i", 0, 0.5, 0.2437], ["Zn", "1b", 0, 0, 0.5]], "relaxed_in": "r²SCAN", "starting_structure": "a calculated one from the Alexandria database"}, "ground_state": {"method": "r²SCAN", "program": "dft", "energy_above_hull_meV_per_atom": 16, "magnetic_order": "none"}, "notes_on_the_results": {"notes": ["The free electrons' plasma energy is 2.55 eV (2.8 across c and 1.8 along c). The plasmon is given for light polarised across c, where the crystal conducts best. That polarisation's ε₁ first rises through zero at 0.29 eV, but with an ε₂ of 57 that is too damped to count as a plasmon. The lowest zero that is sharp, or has little loss, is the plasmon at 21.78 eV.", "Up to 8 eV, the mean ε₂ of the transitions between bands has a local peak of 68 at 1.0 eV. For light polarised across c, the ε₂ of the transitions between bands is already over 1 at 0.3 eV, the lowest energy that is looked at, so no onset is given. A clear window, in which it stays under 1 just above the plasmon, is looked for only where the plasmon lies under 5 eV.", "The absorption of a small sphere of it in water has no strong, clear peak between 0.5 and 5 eV, but rises to 77 μm² per μm³ by 5 eV. The sphere's plasmon needs ε₁ near −3.5 and a small ε₂.", "From 1.18 eV to 1.47 eV, ε₁ is negative for one polarisation and positive for another, and that is the widest of several such stretches. But to count as hyperbolic it has to be larger in size than ε₂ in both, and no such range is 0.05 eV wide. Within that stretch it comes nearest at 1.28 eV, where ε is −4.4 + 53i across c and 18 + 39i along c."]}, "run_times": {"this_property": ["r²SCAN single point with independent-particle optics (8 atoms, 486 k-points, 140 bands, k·p interpolation between the k-points): 2.1 min on 4 vCPUs (AMD EPYC)."]}}